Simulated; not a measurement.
{"formula": "MgAgAl3", "space_group": "P-1", "property": "plasma frequency and Fermi velocity", "method": {"name": "r²SCAN", "program": "The DFT code and BoltzTraP2 26.3.1", "known_error": "In our tests on 28 metals, its plasma frequencies missed the measured ones by 13% in the median and were mostly too high, most of all in the magnets Fe and FeSn, at 1.7 and 2.6 times the measured."}, "notes": ["BoltzTraP2 interpolated the bands from 4898 irreducible k-points. The sums over the Fermi surface are at 300 K, without spin–orbit coupling. The plasma frequency is Drude's, unscreened. All electrons are taken to have one mean free path λ, which isn't calculated. Correlations that make electrons heavier are left out.", "The remaining notes are on the crystal's structure and ground state.", "The crystal's structure is within 0.1 Å of space group C2/m."], "caution": "The crystal's structure or ground state is in some doubt; see the notes after the results.", "structure": {"cell": {"a": 5.425, "b": 5.336, "c": 6.94, "alpha": 75.75, "beta": 66.99, "gamma": 89.79}, "sites": [["Mg", "2i", 0.4279, 0.2139, 0.1451], ["Ag", "1a", 0, 0, 0], ["Ag", "1c", 0, 0.5, 0], ["Al", "2i", 0.1059, 0.6629, 0.3064], ["Al", "2i", 0.1986, 0.8829, 0.6001], ["Al", "2i", 0.4107, 0.3357, 0.6931]], "relaxed_in": "r²SCAN", "starting_structure": "a calculated one from the Alexandria database"}, "values": {"plasma_frequency_eV": 6.47, "rms_fermi_velocity_1e5_m_per_s": 9.37, "resistivity_times_mean_free_path_1e-16_ohm_m2": 11.7, "lowest_plasma_frequency_eV": 5.5, "highest_plasma_frequency_eV": 7.02, "resistivity_times_mean_free_path_along_best_axis_1e-16_ohm_m2": 10.2, "resistivity_times_mean_free_path_along_worst_axis_1e-16_ohm_m2": 14.9}, "ground_state": {"method": "r²SCAN", "program": "dft", "energy_above_hull_meV_per_atom": 109, "magnetic_order": "none"}, "notes_on_the_results": {"notes": ["The plasma frequency is 7.02 eV at 20° from [011], 6.78 at 6° from a and 5.50 at 22° from [01−1], with a root mean square of 6.47. On their own k-mesh, these sums have 0.33 states per eV and atom at the Fermi level.", "The resistivity times λ is 10.2 × 10⁻¹⁶ Ω m² at 19° from [011], 10.9 at 5° from a and 14.9 at 21° from [01−1], with a harmonic mean of 11.7.", "The remaining notes are on the crystal's structure and ground state.", "The crystal's relaxation moved far from the starting structure.", "Another structure of this formula, one built by analogy with a form of SrAgAl₃, in space group I4mm, lies 24 meV per atom below the crystal."]}, "run_times": {"this_property": ["r²SCAN single point with band energies, 9 runs (10 atoms, 280 k-points): from 13 s (bands at 218 k-points) to 57 s (bands at 1,735 k-points) on 16 vCPUs, summing to 3.7 min.", "BoltzTraP2, band interpolation and Boltzmann transport, 3 runs (10 atoms, 6 bands): from 10 s (218 irreducible k-points) to 30 s (1,735 irreducible k-points) on 4 vCPUs (Intel Xeon), summing to 54 s.", "BoltzTraP2, band interpolation and Boltzmann transport (10 atoms, 6 bands, 4,898 irreducible k-points): 55 s on 32 vCPUs (AMD EPYC).", "Together these used 92 vCPU-minutes."]}}